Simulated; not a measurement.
{"formula": "K2AgSb3O9", "space_group": "Pn-3", "property": "point defect", "of": {"defect": "interstitial H"}, "method": {"name": "r²SCAN supercell at one k-point, searched from several starting structures in PBEsol, corrected for its size, and set against HSE06's band edges", "program": "VASP 6.6.1, with our DFT code for the band edges and the permittivity, and pydefect 0.10.1 for the correction", "known_error": "Hydrogen's levels were 0.07 eV from measured ones on average in eight semiconductors; formation energies were 0.5 eV off for Schottky and Frenkel pairs, nearly all in halides, and a like calculation of neutral oxygen vacancies was 0.8 eV off."}, "notes": ["The remaining notes are on the crystal's structure and ground state.", "r²SCAN puts Cu's and Ag's filled d levels too high, so such a compound's gap is typically 0.8 to 1.5 eV too narrow, and can close.", "With spin–orbit coupling a gap in r²SCAN is usually too narrow, so it needn't be nearer the real one than the gap without."], "caution": "The crystal's structure or ground state is in some doubt; see the notes after the results.", "values": {"host_band_gap_eV": 2.92, "stable_charges": [1, 0, -1], "transition_levels": [{"charges": "+1/0", "above_valence_band_eV": 2.86, "below_conduction_band_eV": 0.05, "kind": "shallow donor"}, {"charges": "0/-1", "above_valence_band_eV": 2.87, "below_conduction_band_eV": 0.05}], "formation_energy_with_fermi_level_at_valence_band_top_eV": {"+1": -1.02, "0": 1.84, "-1": 4.71}, "formation_energy_with_fermi_level_in_mid_gap_eV": 0.44, "growth_for_these_energies": {"favours_the_defect": "most", "chemical_potentials_from_elements_at_0_K_eV": {"H": -1.04}, "in_equilibrium_with": ["elemental Ag", "solid KSbO₃ from the Materials Project", "solid KSb₅O₁₃ from the Materials Project", "solid KSbO(OH)₄ (structure by analogy)"]}}, "structure": {"origin_choice": 2, "cell": {"a": 9.528}, "sites": [["K", "8e", 0.3976, 0.3976, 0.3976], ["Ag", "4b", 0, 0, 0], ["Sb", "12g", 0.0912, 0.75, 0.25], ["O", "12f", 0.612, 0.25, 0.25], ["O", "24h", 0.0393, 0.0897, 0.7506]], "relaxed_in": "r²SCAN", "starting_structure": "a guess, made by putting other elements into another crystal's structure, and relaxing or resizing it with learned potentials"}, "ground_state": {"method": "r²SCAN", "program": "our DFT code", "energy_above_hull_meV_per_atom": 0, "magnetic_order": "none"}, "notes_on_the_results": {"notes": ["Charges from +1 to −1 were calculated, in a supercell of 60 atoms whose images lie 9.5 Å apart. There, at one mean-value k-point, away from Γ, VASP relaxed 13 defect structures with PBEsol, and then, with r²SCAN, the best at each charge that the defect held. A relaxation stops, often at its first step in the second functional, once it is predicted to gain under 4 meV more in the first or 8 meV in the second, and that gain is counted. One that runs out of steps may have up to 50 meV left. The size correction (after Kumagai and Oba) uses a static permittivity of 9.4.", "Aligned by the mean electrostatic potential, HSE06's valence-band top lies 0.93 eV below r²SCAN's, and its conduction-band bottom 0.31 eV above r²SCAN's, whose gap is 1.67 eV with the supercell's settings. These values leave out spin–orbit coupling, which narrows the ground state's gap by 0.10 eV. Unless it is said below, a deep level stays put while those edges move, so its depth changes by that edge's shift.", "The level (+1/0) is shallow: no deeper state of its electron was found by a search that began in PBEsol, and a hydrogen-like model with a calculated band mass of 0.35 free-electron masses binds it by roughly 0.054 eV.", "At a charge of +1, it has 1 O at 0.99 Å. At a charge of −1, it has 1 Ag at 1.83 Å and 3 K at 2.44 Å, and one Ag atom has moved 1.2 Å towards it.", "From H₂ gas at 1000 K and 1 bar, whatever else that would form, H⁺ costs −1.35 eV with the Fermi level at the valence-band top.", "H₂ and O₂ are taken as no richer than at 1000 K and 1 bar, and all else is at 0 K. Steam and hydrogen's other gaseous compounds are counted only as solids at 0 K, so in a crystal that hydrogen reduces easily the true formation energy is higher. With the Fermi level less than 1.02 eV above the valence-band top its energy is below zero, so it would form until it had pushed the Fermi level back.", "The level (0/−1) lies so near the conduction-band bottom that the charge −1 may not be stable. Only its likeliest places were calculated, so a lower one may have been missed. Only the nearest neighbours are listed, so longer bonds may be left out. HSE06 often makes so wide a gap too narrow, by a few tenths of an eV or, in the widest, by over 2 eV, so levels may lie further from one edge or both than is given, and one just inside the true gap may be missed. The edges' error also passes into the formation energies of charged states, and of those with a shallow or localised carrier.", "The remaining notes are on the crystal's structure and ground state.", "The ground state's band edges weren't searched for again with spin–orbit coupling, so its gap with that may be too wide."]}, "run_times": {"this_property": ["Our DFT code, r²SCAN single point (60 atoms, 3×3×3 k-mesh): 11 s on 16 vCPUs (Intel Xeon).", "Our DFT code, HSE06 single point (60 atoms, 2×2×2 k-mesh): 3.0 min on 32 vCPUs (Intel Xeon).", "Our DFT code, r²SCAN single point with band energies (60 atoms, 3×3×3 k-mesh, bands at 4 k-points): 13 s on 16 vCPUs (Intel Xeon).", "Our DFT code, r²SCAN DFPT Γ-point phonons, permittivity and Born charges with their ground state (60 atoms, 3×3×3 k-mesh, further k-points of its own for the field's response): 6.6 min on 16 vCPUs (Intel Xeon).", "pydefect, finite-size charge corrections, 18 runs: 2 to 3 s each on 4 vCPUs (Intel Xeon), summing to 39 s.", "Its runs, timed or not, include those on the perfect crystal, and any on an element, but not those behind its hull of competing phases."]}}